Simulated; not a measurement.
{"formula": "Cu3MnS4", "space_group": "I-42m", "property": "optical response and colour of a metal", "method": {"name": "r²SCAN", "program": "dft", "known_error": "In our tests on 21 metals, its reflectance near 633 nm missed the measured one by 4 percentage points in the median, but by 19 to 28 in copper, TiN and AuAl₂, and in an earlier test by 38 in VN."}, "notes": ["The spectrum is that of independent particles, without local fields or spin–orbit coupling. The free electrons' damping isn't calculated, but taken as 0.1 eV. The transitions between bands are smeared by 0.1 eV, and their lifetimes, which would smooth peaks and dips, are left out.", "A reflectance is a flat surface's at normal incidence, and the colour is that of its mirror reflection in daylight. They and ε are means over polarisations. The film is free-standing and has that mean ε, and the sunlight is AM1.5G. The sphere is far smaller than the wavelength, and a value for a range is a mean over photon energy. The dip is the lowest clear local minimum from 390 to 750 nm, and its place is only rough.", "r²SCAN puts the filled d bands of Cu too high, so any transitions from them begin too low, in a true metal by some tenths of an eV. These are the figures of the magnetic order that is given, and can change much with that order. The plasma energy and colour can be far off if the moments are false.", "The lowest plasmon is taken as the first energy at which ε₁ rises through zero with an ε₂ under 2, or under 5 if that zero is sharp. The strongest peak of energy loss can lie far higher.", "The remaining notes are on the crystal's structure and ground state.", "Without a U, r²SCAN can turn an insulating sulfide or selenide with moments into a metal, as r²SCAN did GaV₄S₈ in our tests, though most such metals had no gap in HSE06 either.", "r²SCAN can give a metal moments that are too large, or that the real one lacks, and can choose the wrong order."], "caution": "The crystal's structure or ground state is in some doubt; see the notes after the results.", "values": {"unscreened_plasma_energy_of_free_electrons_eV": 4.0, "least_unscreened_plasma_energy_over_polarisations_eV": 3.91, "polarisation_of_plasmon_and_onset": "none, as they are those of the mean ε", "lowest_plasmon_eV": 1.76, "interband_onset_eV": null, "width_of_clear_window_above_plasmon_eV": 0.33, "reflectance_percent": {"450 nm": 31, "550 nm": 22, "633 nm": 6, "650 nm": 4}, "permittivity_at_633_nm": {"ε1": 2.4, "ε2": 0.91}, "dip_in_reflectance": {"wavelength_nm": 660, "reflectance_percent": 4}, "interband_ε2": {"0.5 eV": 24, "0.75 eV": 6.7, "1 eV": 2.7, "1.25 eV": 1.4, "1.5 eV": 0.84, "2 eV": 0.71, "3 eV": 8.0, "5 eV": 1.7}, "colour_CIELAB": {"L*": 52, "a*": -15, "b*": -18, "C*": 24}, "sunlight_absorbed_by_an_opaque_piece_percent": 49, "daylight_through_a_10_nm_film_percent": 70, "width_of_hyperbolic_range_eV": 0.0, "absorption_of_a_small_sphere_in_water_um2_per_um3": {"400 to 700 nm": 14, "700 to 1350 nm": 30}, "mean_interband_ε2_from_800_to_2500_nm": 5.2}, "structure": {"cell": {"a": 5.235, "c": 10.406}, "sites": [["Cu", "2a", 0, 0, 0], ["Cu", "4d", 0, 0.5, 0.25], ["Mn", "2b", 0, 0, 0.5], ["S", "8i", 0.2496, 0.2496, 0.3748]], "relaxed_in": "r²SCAN", "starting_structure": "a calculated one from the Alexandria database"}, "ground_state": {"method": "r²SCAN", "program": "dft", "energy_above_hull_meV_per_atom": 15, "magnetic_order": "ferrimagnetic"}, "notes_on_the_results": {"notes": ["The free electrons' plasma energy is 4.00 eV (4.0 across c and 3.9 along c). With the transitions between bands, the lowest plasmon lies at 1.76 eV, where the mean ε₁ rises through zero and ε₂, with the free electrons' part, is 1.1. By axis, the lowest plasmons are: 1.77 eV across c and 1.75 eV along c.", "Up to 8 eV, the mean ε₂ of the transitions between bands has local peaks of 8.3 at 2.9 eV and 7.8 at 6.1 eV. It is already over 1 at 0.3 eV, the lowest energy that is looked at, so no onset is given. But it falls under 1 higher up. Counting only energies below 5 eV, it stays there longest from 1.41 eV, and that stretch ends at 2.09 eV. It stays under 1 from the plasmon up to 2.09 eV, which is a clear window of 0.33 eV.", "Between 0.5 and 5 eV, a small sphere of it in water absorbs with its most prominent peak at 1.52 eV, where its cross-section for each volume is 126 μm² per μm³ and ε is −3.4 + 1.3i. The sphere's plasmon needs ε₁ near −3.5 and a small ε₂.", "From 3.48 eV to 3.70 eV, ε₁ is negative for one polarisation and positive for another, and that is the widest of several such stretches. But to count as hyperbolic it has to be larger in size than ε₂ in both, and no such range is 0.05 eV wide. Within that stretch it comes nearest at 3.63 eV, where ε is 0.27 + 3.3i across c and −0.38 + 4.0i along c.", "The remaining notes are on the crystal's structure and ground state.", "Learned potentials relaxed some other structures of this formula and put them higher, and DFT didn't calculate them, so one may still be lower."]}, "run_times": {"this_property": ["r²SCAN single point with independent-particle optics (8 atoms, 600 k-points, 99 bands, k·p interpolation between the k-points, spin-polarised): 3.0 min on 4 vCPUs (AMD EPYC)."]}}